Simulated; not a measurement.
{"formula": "FeWO4", "space_group": "P2/c", "property": "formation and cohesive energy", "units": {"formation energy": "eV per atom", "cohesive energy": "eV per atom"}, "notes": ["The measured volume is a single paper's, mostly at room temperature, and other papers' can differ from it by 1 or 2%.", "These energies are for 0 K, without zero-point motion, and without spin–orbit coupling unless their method names it.", "The starting structure is a measured one from the Crystallography Open Database, with 12 atoms in the primitive cell.", "The ground states with a U are in r²SCAN+U (U = 2.5 eV on Fe and 3 eV on W) and PBE+U (U = 3.5 eV on Fe and 6.2 eV on W).", "Each ground state has the lowest of a few collinear magnetic orders, which needn't be the real crystal's.", "A method without structure_from relaxed the crystal itself. Its time sums all of its runs on this crystal, with any search of magnetic orders. A method with structure_from starts from that ground state, whose runs its time leaves out, and so does one with relaxed_again_from, which then relaxes the crystal by its own method. Runs on elements and free atoms, which many crystals share, are mostly left out too. Machines differ, so like runs' times can differ severalfold. K-points are counted before symmetry."], "notes_on_several_methods": [{"methods": ["LDA", "BLYP", "PBE", "PBEsol", "revPBE", "optB88-vdW", "PBE+D3", "rev-vdW-DF2", "revPBE+D3", "rVV10", "vdW-DF-cx", "vdW-DF2", "vdW-DF3-opt2"], "note": "The ground state's runs didn't search the filling of the open d or f shell, so a state of lower energy, perhaps with a gap, may have been missed."}], "caution": "Some of these results are doubtful; see the notes after them.", "calculated": {"learned potentials": [{"method": "PET-OMATPES (a learned potential that was trained on r²SCAN), at its own relaxed structure and not DFT's", "program": "UPET 0.3.1; MACE 0.3.16; ASE 3.30", "values": {"formation energy": -2.006}, "vCPU_hours": 2.4, "longest_run": "The learned potentials MACE-MPA-0, PET-MAD, PET-OMat and PET-OMATPES, relaxation in each (196 atoms): 4.3 min on 16 vCPUs (AMD EPYC)"}], "the local density approximation": [{"method": "LDA", "program": "our DFT code", "notes": ["Its PAW files were made for PBE, and in tests two programs' LDA formation energies typically differed by 0.01 eV per atom, and by 0.02 in oxides."], "values": {"formation energy": -2.024}, "magnetic_order": "antiferromagnetic", "vCPU_hours": 1.9, "longest_run": "Our DFT code, LDA relaxation (24 atoms, 150 k-points, spin-polarised, 7 steps): 77 s on 16 vCPUs (AMD EPYC)"}], "GGAs": [{"method": "BLYP", "program": "our DFT code", "values": {"formation energy": -1.927}, "magnetic_order": "antiferromagnetic", "vCPU_hours": 2.8, "longest_run": "Our DFT code, BLYP relaxation (24 atoms, 128 k-points, spin-polarised, 12 steps): 3.7 min on 16 vCPUs (AMD EPYC)"}, {"method": "PBE", "program": "VASP 6.6.1", "values": {"formation energy": -1.768}, "magnetic_order": "antiferromagnetic"}, {"method": "PBE", "program": "our DFT code", "values": {"formation energy": -1.769}, "magnetic_order": "antiferromagnetic", "vCPU_hours": 2.8, "longest_run": "Our DFT code, PBE relaxation (24 atoms, 144 k-points, spin-polarised, 11 steps): 1.9 min on 16 vCPUs (AMD EPYC)"}, {"method": "PBEsol", "program": "our DFT code", "values": {"formation energy": -1.808}, "magnetic_order": "antiferromagnetic", "vCPU_hours": 2.9, "longest_run": "Our DFT code, PBEsol relaxation (24 atoms, 150 k-points, spin-polarised, 6 steps): 97 s on 16 vCPUs (Intel Xeon)", "notes_on_the_results": {"notes": ["Its formation energy is from hcp Fe (space group P6_3/mmc, antiferromagnetic in PBEsol, unlike the real metal; PBEsol puts this form 37 meV per atom lower than bcc Fe), bcc W (space group Im-3m) and O₂ molecules."]}}, {"method": "PBEsol", "program": "VASP 6.6.1", "values": {"formation energy": -1.811}, "magnetic_order": "antiferromagnetic", "notes_on_the_results": {"notes": ["Its formation energy is from hcp Fe (space group P6_3/mmc, antiferromagnetic in PBEsol, unlike the real metal; PBEsol puts this form 36 meV per atom lower than bcc Fe), bcc W (space group Im-3m) and O₂ molecules."]}}, {"method": "revPBE", "program": "our DFT code", "values": {"formation energy": -1.634}, "magnetic_order": "antiferromagnetic", "vCPU_hours": 3.8, "longest_run": "Our DFT code, revPBE relaxation (24 atoms, 144 k-points, spin-polarised, 13 steps): 4.4 min on 16 vCPUs (AMD EPYC)"}, {"method": "RPBE", "program": "our DFT code", "values": {"formation energy": -1.634}, "magnetic_order": "antiferromagnetic", "vCPU_hours": 6.5, "longest_run": "Our DFT code, RPBE relaxation (24 atoms, 72 k-points, spin-polarised, 10 steps): 3.5 min on 16 vCPUs (Intel Xeon)", "notes_on_the_results": {"notes": ["Its relaxed structure has space group P-1."]}}], "GGAs with dispersion forces": [{"method": "BEEF-vdW", "program": "VASP 6.6.1", "values": {"formation energy": -1.801}, "magnetic_order": "antiferromagnetic"}, {"method": "optB88-vdW", "program": "VASP 6.6.1", "values": {"formation energy": -2.026}, "magnetic_order": "antiferromagnetic"}, {"method": "PBE+D3", "program": "our DFT code", "caution": "Some of these results are doubtful; see the notes after them.", "values": {"formation energy": -1.807}, "magnetic_order": "antiferromagnetic", "vCPU_hours": 5.7, "longest_run": "Our DFT code, PBE+D3 relaxation (12 atoms, 300 k-points, spin-polarised, 33 steps): 6.3 min on 16 vCPUs (Intel Xeon)"}, {"method": "rev-vdW-DF2", "program": "VASP 6.6.1", "values": {"formation energy": -1.918}, "magnetic_order": "antiferromagnetic"}, {"method": "revPBE+D3", "program": "our DFT code", "caution": "Some of these results are doubtful; see the notes after them.", "values": {"formation energy": -1.72}, "magnetic_order": "antiferromagnetic", "vCPU_hours": 3.1, "longest_run": "Our DFT code, revPBE+D3 relaxation (24 atoms, 144 k-points, spin-polarised, 13 steps): 3.0 min on 16 vCPUs (Intel Xeon)"}, {"method": "rVV10", "program": "VASP 6.6.1", "values": {"formation energy": -1.967}, "magnetic_order": "antiferromagnetic"}, {"method": "vdW-DF-cx", "program": "VASP 6.6.1", "values": {"formation energy": -1.859}, "magnetic_order": "antiferromagnetic"}, {"method": "vdW-DF2", "program": "VASP 6.6.1", "values": {"formation energy": -2.128}, "magnetic_order": "antiferromagnetic"}, {"method": "vdW-DF3-opt2", "program": "VASP 6.6.1", "values": {"formation energy": -1.951}, "magnetic_order": "antiferromagnetic"}, {"method": "BEEF-vdW, with its ensemble's spread", "program": "VASP 6.6.1", "relaxed_again_from": "r²SCAN+U", "magnetic_order_of_its_ground_state": "antiferromagnetic", "uncertainty_of_the_calculation": {"formation energy": 0.27}, "values": {"formation energy": -1.801}}], "meta-GGAs": [{"method": "LAK", "program": "VASP 6.6.1", "values": {"formation energy": -2.157}, "magnetic_order": "antiferromagnetic"}, {"method": "MS2", "program": "VASP 6.6.1", "values": {"formation energy": -1.852}, "magnetic_order": "none"}, {"method": "revTPSS", "program": "VASP 6.6.1", "notes": ["In our tests this functional took one or more elements, which it isn't run on, to energies that seem too low by over 0.1 eV per atom. A compound could do the same."], "values": {"formation energy": -1.729}, "magnetic_order": "antiferromagnetic"}, {"method": "r²SCAN", "program": "our DFT code", "values": {"formation energy": -2.045, "cohesive energy": 6.04}, "magnetic_order": "antiferromagnetic", "vCPU_hours": 13, "longest_run": "Our DFT code, r²SCAN relaxation (24 atoms, 160 k-points, spin-polarised, 12 steps): 6.9 min on 16 vCPUs (AMD EPYC)"}, {"method": "r²SCAN", "program": "VASP 6.6.1", "values": {"formation energy": -2.053, "cohesive energy": 6.03}, "magnetic_order": "antiferromagnetic"}, {"method": "r²SCAN+D3", "program": "our DFT code", "caution": "Some of these results are doubtful; see the notes after them.", "values": {"formation energy": -2.066}, "magnetic_order": "antiferromagnetic", "vCPU_hours": 15, "longest_run": "Our DFT code, r²SCAN+D3 relaxation (24 atoms, 160 k-points, spin-polarised, 17 steps): 11 min on 16 vCPUs (AMD EPYC)"}, {"method": "r²SCAN+D4", "program": "our DFT code", "values": {"formation energy": -2.089}, "magnetic_order": "antiferromagnetic", "vCPU_hours": 14, "longest_run": "Our DFT code, r²SCAN+D4 relaxation (24 atoms, 144 k-points, spin-polarised, 15 steps): 8.3 min on 32 vCPUs (Intel Xeon)"}, {"method": "r²SCAN+rVV10", "program": "our DFT code", "values": {"formation energy": -2.084, "cohesive energy": 6.2}, "magnetic_order": "antiferromagnetic", "vCPU_hours": 14, "longest_run": "Our DFT code, r²SCAN+rVV10 relaxation (24 atoms, 160 k-points, spin-polarised, 27 steps): 16 min on 16 vCPUs (AMD EPYC)"}, {"method": "r²SCAN+rVV10, corrected for spin–orbit coupling", "program": "our DFT code", "structure_from": "r²SCAN+rVV10", "spin_orbit_shift_from": {"formation energy": "r²SCAN+rVV10+SOC in our DFT code", "cohesive energy": "r²SCAN+rVV10+SOC in our DFT code"}, "values": {"formation energy": -2.075, "cohesive energy": 6.12}, "vCPU_hours": 0.97, "longest_run": "Our DFT code, r²SCAN+rVV10+SOC single point with band energies (24 atoms, 48 k-points, bands at 17 k-points): 3.6 min on 16 vCPUs (AMD EPYC)"}, {"method": "r²SCAN, corrected for spin–orbit coupling", "program": "our DFT code", "structure_from": "r²SCAN", "spin_orbit_shift_from": {"formation energy": "r²SCAN+SOC in our DFT code", "cohesive energy": "r²SCAN+SOC in our DFT code"}, "values": {"formation energy": -2.036, "cohesive energy": 5.96}, "vCPU_hours": 0.92, "longest_run": "Our DFT code, r²SCAN+SOC single point with band energies (24 atoms, 48 k-points, bands at 16 k-points): 3.4 min on 16 vCPUs (AMD EPYC)"}], "functionals with a Hubbard U": [{"method": "PBE+U", "program": "our DFT code", "is_fitted_to_such_measurements": true, "notes": ["The reference energies of O₂, F₂, Cl₂ and each metal with a U, and most values of U, were fitted to measured formation enthalpies, which may have included this crystal's."], "values": {"formation energy": -2.042}, "magnetic_order": "antiferromagnetic", "vCPU_hours": 1.5, "longest_run": "Our DFT code, PBE+U single point (12 atoms, 72 k-points, spin-polarised): 2.5 min on 4 vCPUs (Intel Xeon)"}, {"method": "r²SCAN+U", "program": "our DFT code", "is_fitted_to_such_measurements": true, "notes": ["The formation energy isn't corrected for the coupling, since this method fits the reference for elemental W to measurements.", "The reference energies of O₂, F₂, Cl₂ and each metal with a U, and most values of U, were fitted to measured formation enthalpies, which may have included this crystal's."], "values": {"formation energy": -2.041}, "magnetic_order": "antiferromagnetic", "vCPU_hours": 2.1, "longest_run": "Our DFT code, r²SCAN+U single point (12 atoms, 72 k-points, spin-polarised): 3.4 min on 4 vCPUs (Intel Xeon)"}], "hybrid functionals": [{"method": "B3LYP", "program": "our DFT code", "values": {"formation energy": -2.157}, "magnetic_order": "antiferromagnetic", "vCPU_hours": 101, "longest_run": "Our DFT code, B3LYP relaxation (24 atoms, 32 k-points, spin-polarised, 13 steps): 2.2 h on 16 vCPUs (AMD EPYC)"}, {"method": "HSE06", "program": "our DFT code", "values": {"formation energy": -2.007}, "magnetic_order": "antiferromagnetic", "vCPU_hours": 105, "longest_run": "Our DFT code, HSE06 relaxation (24 atoms, 32 k-points, spin-polarised, 14 steps): 2.9 h on 16 vCPUs (AMD EPYC)"}, {"method": "HSE06+D3", "program": "our DFT code", "caution": "Some of these results are doubtful; see the notes after them.", "values": {"formation energy": -2.011}, "magnetic_order": "antiferromagnetic", "vCPU_hours": 230, "longest_run": "Our DFT code, HSE06+D3 relaxation (24 atoms, 32 k-points, spin-polarised, 25 steps): 8.0 h on 16 vCPUs (Intel Xeon)"}, {"method": "HSEsol", "program": "our DFT code", "values": {"formation energy": -2.046}, "magnetic_order": "antiferromagnetic", "vCPU_hours": 77, "longest_run": "Our DFT code, HSEsol relaxation (24 atoms, 32 k-points, spin-polarised, 8 steps): 1.7 h on 16 vCPUs (AMD EPYC)"}, {"method": "PBE0", "program": "our DFT code", "values": {"formation energy": -2.017}, "magnetic_order": "antiferromagnetic", "vCPU_hours": 107, "longest_run": "Our DFT code, PBE0 relaxation (24 atoms, 32 k-points, spin-polarised, 11 steps): 2.3 h on 16 vCPUs (AMD EPYC)"}, {"method": "r²SCAN0", "program": "our DFT code", "values": {"formation energy": -2.191}, "magnetic_order": "antiferromagnetic", "vCPU_hours": 134, "longest_run": "Our DFT code, r²SCAN0 relaxation (24 atoms, 32 k-points, spin-polarised, 13 steps): 2.9 h on 16 vCPUs (AMD EPYC)"}, {"method": "r²SCANh", "program": "our DFT code", "values": {"formation energy": -2.103}, "magnetic_order": "antiferromagnetic", "vCPU_hours": 81, "longest_run": "Our DFT code, r²SCANh relaxation (24 atoms, 32 k-points, spin-polarised, 14 steps): 96 min on 16 vCPUs (AMD EPYC)"}, {"method": "HSE06, corrected for spin–orbit coupling", "program": "our DFT code", "structure_from": "HSE06", "spin_orbit_shift_from": {"formation energy": "r²SCAN+SOC in our DFT code"}, "values": {"formation energy": -1.998}, "vCPU_hours": 1.1, "longest_run": "Our DFT code, r²SCAN+SOC single point with band energies (24 atoms, 48 k-points, bands at 17 k-points): 4.0 min on 16 vCPUs (AMD EPYC)"}]}, "without_a_value": [{"methods": ["AM05 in VASP"], "why": "It ran, and gave no value of this that we count. Its report says: Elemental O couldn't be calculated in AM05, so there is no formation energy."}, {"methods": ["optB86b-vdW in VASP"], "why": "It ran, and gave no value of this that we count. Its report says: Elemental Fe couldn't be calculated in optB86b-vdW, so there is no formation energy."}, {"methods": ["r²SCAN in ABINIT"], "why": "It gave no result. Our own script stopped ABINIT's run of band energies, because its log had been silent for 30 minutes. But ABINIT logs only the first k-point of such a run, so it was probably still working. That is listed as an error, though the stop was ours."}, {"methods": ["SCAN in VASP"], "why": "Our set-up doesn't run it."}, {"methods": ["r²SCAN-L in VASP"], "why": "Our set-up doesn't run it."}, {"methods": ["OFR2 in VASP"], "why": "Our set-up doesn't run it."}, {"methods": ["AFQMC on cohesion"], "why": "Our set-up doesn't run it: As it's set up here, AFQMC walks closed shells at one k-point, so it takes only an insulator without moments, and this crystal isn't one."}, {"methods": ["diffusion Monte Carlo on cohesion"], "why": "Our set-up doesn't run it: As it's set up here, diffusion Monte Carlo takes only an insulator without moments, and this crystal isn't one."}, {"methods": ["the RPA on formation and cohesion"], "why": "Our set-up doesn't run it: For the magnetic cell of this crystal, with 24 atoms in 264 Å³, one of the RPA's runs could outlast the 20 hours on 32 vCPUs that a run is given here. The time also goes by a cell's electrons and its symmetry, and is longer for a metal, a magnet or a narrow gap, which take a finer k-mesh here."}], "notes_on_the_results": {"notes_on_several_methods": [{"methods": ["PBE+D3", "revPBE+D3", "r²SCAN+D3", "HSE06+D3"], "note": "D3's coefficients change steeply with this crystal's size, which may have given it a false cell, energy, modulus or magnetic order."}]}}